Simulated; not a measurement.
{"formula": "SnTeSe4", "space_group": "P2/m", "property": "phonon spectrum", "method": {"name": "harmonic phonons by finite displacements in r²SCAN+rVV10", "program": "The DFT code for the forces and phonopy 4.13 for the interpolation, with our own scripts for the force constants and sums", "known_error": "In our tests on crystals that r²SCAN makes metals without moments, the entropy at 298 K was typically 2% from the measured one and at worst 13% too low (13 crystals), the highest optical frequency at Γ, without any longitudinal shift, typically 4% and at worst 14% (14), and the zone's boundary wasn't tested."}, "notes": ["The force constants are from frozen waves at 8 distinct wavevectors, on a superlattice that is at least 7 Å across. The softest waves were calculated again with more k-points.", "The electrons are smeared by 0.15 eV, which weakens any anomaly that comes from the Fermi surface.", "The sums over the modes are given whether or not the crystal survives to each temperature, and leave out anharmonicity, thermal expansion and the electrons' part.", "The k-points can move a metal's low modes far: in our tests a denser mesh raised one by half in one metal, and made a large imaginary one real in another.", "An instability that the Fermi surface causes between the calculated wavevectors could be missed, as could a weak one to a uniform strain.", "The Debye temperature is that of a Debye spectrum with the same mean frequency, and can lie far from the usual one, which rests on the sound waves.", "Wavevectors q are in the reciprocal axes of the conventional cell.", "The values leave out spin–orbit coupling."], "caution": "Some of these results are doubtful; see the notes after them.", "structure": {"cell": {"a": 6.713, "b": 3.881, "c": 6.655, "beta": 109.32}, "sites": [["Sn", "1a", 0, 0, 0], ["Te", "1e", 0.5, 0.5, 0], ["Se", "2m", 0.2383, 0, 0.7379], ["Se", "2n", 0.2399, 0.5, 0.2545]], "relaxed_in": "r²SCAN+rVV10", "starting_structure": "a calculated one from the Alexandria database"}, "values": {"has_imaginary_modes": false, "highest_frequency_cm-1": 249, "optical_frequencies_at_gamma_cm-1": [55, 72, 79, 100, 103, 124, 126, 142, 144, 147, 148, 163, 176, 214, 243], "frequencies_at_zone_boundary_cm-1": {"q = (0, 0, 1/2)": [20, 21, 40, 61, 67, 76, 96, 108, 125, 128, 143, 146, 148, 149, 163, 175, 209, 249], "q = (1/2, 0, 0)": [34, 41, 44, 54, 57, 79, 85, 101, 110, 139, 149, 156, 162, 164, 182, 184, 213, 215], "q = (0, 1/2, 1/2)": [34, 52, 52, 86, 94, 101, 111, 112, 113, 143, 148, 153, 154, 161, 168, 175, 183, 195], "q = (1/2, 0, 1/2)": [35, 42, 48, 55, 63, 77, 86, 99, 109, 141, 149, 159, 160, 164, 183, 186, 203, 208], "q = (0, 1/2, 0)": [40, 56, 59, 83, 96, 100, 104, 116, 122, 139, 149, 151, 153, 162, 165, 176, 189, 198], "q = (1/2, 1/2, 0)": [50, 61, 70, 71, 73, 101, 108, 120, 134, 135, 141, 147, 148, 155, 162, 165, 212, 215], "q = (1/2, 1/2, 1/2)": [51, 53, 72, 72, 75, 103, 104, 112, 129, 136, 139, 142, 152, 156, 161, 168, 216, 219]}, "dispersion_cm-1": {"(ζ, 0, 0)": {"ζ = 0": [0, 0, 0, 55, 72, 79, 100, 103, 124, 126, 142, 144, 147, 148, 163, 176, 214, 243], "ζ = 1/8*": [6, 13, 26, 54, 70, 76, 105, 105, 114, 136, 140, 142, 148, 152, 164, 177, 216, 240], "ζ = 1/4*": [14, 25, 49, 52, 66, 69, 102, 107, 108, 141, 146, 148, 151, 156, 166, 179, 219, 229], "ζ = 3/8*": [25, 37, 46, 59, 61, 68, 92, 103, 109, 140, 148, 156, 159, 161, 173, 184, 216, 219], "ζ = 1/2": [34, 41, 44, 54, 57, 79, 85, 101, 110, 139, 149, 156, 162, 164, 182, 184, 213, 215]}, "(0, ζ, 0)": {"ζ = 0": [0, 0, 0, 55, 72, 79, 100, 103, 124, 126, 142, 144, 147, 148, 163, 176, 214, 243], "ζ = 1/8": [14, 23, 42, 54, 84, 97, 112, 114, 122, 140, 143, 145, 146, 161, 169, 188, 206, 233], "ζ = 1/4*": [15, 39, 53, 85, 93, 108, 113, 117, 120, 121, 131, 145, 147, 154, 169, 184, 192, 215], "ζ = 3/8*": [33, 52, 58, 82, 104, 104, 109, 110, 120, 138, 141, 148, 151, 155, 177, 182, 188, 194], "ζ = 1/2": [40, 56, 59, 83, 96, 100, 104, 116, 122, 139, 149, 151, 153, 162, 165, 176, 189, 198]}, "(0, 0, ζ)": {"ζ = 0": [0, 0, 0, 55, 72, 79, 100, 103, 124, 126, 142, 144, 147, 148, 163, 176, 214, 243], "ζ = 1/8*": [8, 8, 15, 56, 71, 79, 99, 104, 124, 126, 142, 144, 147, 147, 163, 176, 213, 244], "ζ = 1/4*": [14, 15, 28, 58, 70, 77, 98, 106, 124, 127, 142, 146, 147, 148, 163, 176, 212, 246], "ζ = 3/8*": [18, 19, 37, 60, 68, 76, 96, 107, 125, 128, 143, 147, 147, 149, 163, 175, 210, 248], "ζ = 1/2": [20, 21, 40, 61, 67, 76, 96, 108, 125, 128, 143, 146, 148, 149, 163, 175, 209, 249]}}, "density_of_states": {"bin_width_cm-1": 20, "percent_of_modes": [1, 4, 11, 7, 9, 14, 11, 19, 9, 6, 7, 1, 0]}, "mean_frequency_cm-1": 123, "mean_frequency_by_element_cm-1": {"Sn": 123, "Te": 110, "Se": 126}, "debye_temperature_of_the_mean_frequency_K": 236, "widest_gap_cm-1": 0, "zero_point_energy_meV_per_atom": 22.9, "vibrational_free_energy_meV_per_atom": {"50 K": 22, "100 K": 16, "200 K": -10, "298 K": -48, "600 K": -207, "1000 K": -478}, "vibrational_entropy_J_per_K_mol_atoms": {"50 K": 6.6, "100 K": 17.0, "200 K": 31.9, "298 K": 41.3, "600 K": 58.4, "1000 K": 71.1}, "isochoric_heat_capacity_J_per_K_mol_atoms": {"50 K": 10.7, "100 K": 19.0, "200 K": 23.2, "298 K": 24.1, "600 K": 24.7, "1000 K": 24.9}, "isochoric_specific_heat_at_298_K_J_per_g_K": 0.257, "mean_on_site_force_constant_N_per_m": {"Sn": 133, "Te": 118, "Se": 84}, "rms_displacement_along_one_axis_at_298_K_Å": null, "rms_displacement_along_one_axis_at_0_K_Å": null, "rms_displacement_by_axis_at_298_K_Å": null}, "ground_state": {"method": "r²SCAN+rVV10", "program": "dft", "energy_above_hull_meV_per_atom": 19, "magnetic_order": "none"}, "notes_on_the_results": {"notes": ["No mode is imaginary at the wavevectors that were calculated. Between them the interpolation dips to 6i cm⁻¹ in a few modes, which is probably its own error. Calculated directly at q = (0, 1/8, 0), where it gave 6i, the lowest mode is 14 cm⁻¹.", "The zone's boundary is listed only where a wave doubles the cell. The softest mode there has 53% of its kinetic energy on Se, 24% on Te and 23% on Sn, and moves the atoms mostly along a.", "The spectrum has no gap wider than 6 cm⁻¹.", "The displacements are unsettled and may be far off, and the sums at 50 to 200 K are less sure than the rest, since they rest on the longest waves, which the interpolation makes too soft.", "It's calculated as a metal, without LO–TO splitting, so if the real crystal has a gap, the top of each band of modes may be too low.", "The dispersion's lines are in the reciprocal axes of the conventional cell, and run from Γ up to the wave that doubles the primitive cell. A point with * is interpolated, which is least sure for the lowest branches, and can make a real mode imaginary. On a superlattice under 10 Å across, a low mode with * can be off by half or more, as one was in our test of HfVGe. Here the interpolation may well make the lowest modes too soft.", "The remaining notes are on the crystal's structure and ground state.", "The ground state's bands, in r²SCAN+rVV10, touch or overlap only slightly, and that functional can close a real gap."]}, "run_times": {"this_property": ["r²SCAN+rVV10 single point, 74 runs: from 11 s (6 atoms, 640 k-points) to 2.6 min (48 atoms, 80 k-points) on 16 vCPUs (AMD EPYC), summing to 48 min.", "phonopy, phonon spectrum and thermal properties from given force constants (6 atoms): 1 s on 4 vCPUs (AMD EPYC).", "phonopy, phonon density of states from given force constants (6 atoms): 1 s on 4 vCPUs (Intel Xeon).", "phonopy, phonon dispersion from given force constants (6 atoms): 1 s on 4 vCPUs (Intel Xeon).", "Together these used 13 vCPU-hours."]}}